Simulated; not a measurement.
{"formula": "CrZrO4", "space_group": "P2/c", "property": "Bader charges", "method": {"name": "r²SCAN+U (U = 1 eV on Cr), with Bader's analysis of the density", "program": "our DFT code", "known_error": "In our tests on over 100 crystals, our DFT code's and VASP's mean charges of an element differed by 0.01 e in the median, and by about 0.3 e at most, in perchlorates, where our DFT code's match a calculation with all the electrons."}, "notes": ["A Bader charge is not an oxidation state: in a salt it's usually smaller, and in an alloy it also counts how the atoms share the space.", "Our own script averages the atoms' charges, and gives any maximum of the density on a bond between two like atoms of a non-metal or metalloid to those atoms.", "The remaining notes are on the crystal's structure and ground state.", "r²SCAN+U can choose the wrong magnetic order, or give one to a crystal that really has none."], "values": {"mean_charges_e": {"Cr": 2.08, "Zr": 2.71, "O": -1.2}, "mean_basin_volumes_Å3": {"Cr": 7.0, "Zr": 9.7, "O": 11.2}}, "structure": {"cell": {"a": 4.8, "b": 5.145, "c": 5.019, "beta": 97.66}, "sites": [["Cr", "2e", 0, 0.1835, 0.25], ["Zr", "2f", 0.5, 0.7279, 0.25], ["O", "4g", 0.2431, 0.0571, 0.0174], ["O", "4g", 0.2556, 0.4227, 0.4031]], "relaxed_in": "r²SCAN+U (U = 1 eV on Cr)", "starting_structure": "a calculated one from the Alexandria database"}, "ground_state": {"method": "r²SCAN+U", "program": "our DFT code", "energy_above_hull_meV_per_atom": 68, "magnetic_order": "antiferromagnetic"}, "notes_on_the_results": {"notes": ["The remaining notes are on the crystal's structure and ground state.", "In our tests on oxides of tetravalent or pentavalent Cr, so narrow a gap in r²SCAN with a U was typically a quarter of HSE06's. So it may be several times too narrow, though the only one that we could set against measurement was too wide."]}, "run_times": {"this_property": ["Our DFT code, r²SCAN+U single point with Bader charges (24 atoms, 168 k-points, spin-polarised): 15 s on 16 vCPUs (AMD EPYC)."]}}